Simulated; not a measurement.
{"material": "Pm-3m LaMg(100) on Fd-3m PrMg₂(100)", "family": "joints between two conductors", "design": {"substrate": "PrMg2", "film": "LaMg", "fit": 1}, "method": "One abrupt interface between two stoichiometric slabs in vacuum, at 0 K, with the film strained to the substrate. Indices are on the axes of each space group's standard setting. Each crystal was relaxed beforehand in r²SCAN+rVV10 in VASP. The learned potential PET-MAD ranked its faces and endings, and with D3 chose the arrangement, and but for magnetic metals and some other magnets set the film's thinning and inner displacements and each slab's far face, which DFT holds as they are. r²SCAN+rVV10 in our DFT code (PAW, 480 eV, dipole correction) relaxed up to 6 Å on each side of the interface, and the same atoms of each slab alone, for up to three pairs of endings. The values are those of the pair with the highest work of separation less the cost of its two cuts, which is the potential's less what the bare slabs gain in DFT.", "check_against_measurements": {"summary": "The works were compared with published values for 30 pairs. The 6 pairs of solid elements, whose values rest on estimated surface energies, were 0.27 J/m² off (root mean square), but the 24 of a metal on a carbide, nitride or boride, mostly measured as liquid drops and then raised by 28% (the median by which the solid metals' calculated surface energies exceed their liquids' measured surface tensions), were 1.3 J/m² too high on average, and their differences hardly beat predicting none (1.15 against 1.26 J/m²). The work functions of 41 faces, nearly all of elements, were 0.31 eV off, and 0.11 eV too low on average. Works between other compounds, and the distance, are unchecked. About a fifth of the library was added after this comparison: most of its magnets, ordered alloys and semimetals, every crystal of over 24 atoms, and those with Pr, Nd or a noble gas.", "properties": {"work of separation": {"bar": "missed, with an error in a change of 1.18 J/m², against a bar of 0.45 and 1.44 for predicting no change", "least_change_taken_as_resolved": "1.45 J/m²"}, "contact potential": {"bar": "missed, with an error in a change of 0.41 eV, against a bar of 0.30 and 0.82 for predicting no change", "least_change_taken_as_resolved": "0.45 eV"}}}, "warnings": ["The 4f electrons of Pr are held in the core, as for a trivalent atom, by pslibrary's PAW files with an added f projector that was set by agreement with VASP.", "Nothing tests how far the two crystals would react in time, or whether this interface could be grown. Other faces, endings or oxygen contents can give very different values."], "caution": "Some of these results are doubtful; see the notes after them.", "substrate": {"formula": "PrMg2", "space_group": "Fd-3m", "lattice_lengths_A": [8.689, 8.689, 8.689], "face": "(100)", "cells_in_the_ending": 1, "outer_planes_before_relaxing": "Mg, Pr at 1.1 Å, Mg₂ at 2.2 Å (the cut goes through a plane of Mg₂, and leaves it partly filled, with Mg)", "on_the_relaxed_bare_face": "each element's outermost atom lies at a depth of 0.0 Å for Mg and 1.1 Å for Pr", "bare_work_function_eV": 3.34}, "film": {"formula": "LaMg", "space_group": "Pm-3m", "lattice_lengths_A": [3.963, 3.963, 3.963], "face": "(100)", "cells_in_the_ending": 1, "outer_planes_before_relaxing": "Mg, La at 2.0 Å", "on_the_relaxed_bare_face": "each element's outermost atom lies at a depth of 0.0 Å for Mg and 2.1 Å for La", "note": "The lattice lengths are the unstrained crystal's, and the bare levels the strained film's.", "bare_work_function_eV": 3.46}, "fit": "5 cells of LaMg(100) on 2 of PrMg₂(100), with [02-1] along [001], in 75.5 Å² and 66 atoms; the film is strained by −2.0% and −2.0% in the plane and +2.8% along its normal", "values": {"work_of_separation_J_per_m2": 1.66, "shortest_distance_across_A": 2.98, "contact_potential_eV": 0.12}, "standard_errors": {"work_of_separation_J_per_m2": 0.08, "contact_potential_eV": 0.44, "shortest_distance_across_A": 0.09}, "definitions": {"work_of_separation_J_per_m2": "The energy to part the interface into two relaxed slabs, with the film still strained.", "shortest_distance_across_A": "The shortest distance between an atom of the substrate and one of the film.", "contact_potential_eV": "The film's work function less the substrate's, on the bare faces that join.", "standard_errors": "Rough allowances for tied endings, a field in a slab, charge in r²SCAN's bands or a semimetal's gap on the k-mesh. They aren't statistical, and leave out the method's own error."}, "search": ["the learned potential PET-MAD, with D3's dispersion, relaxed 48 placings of 6 pairs of endings, and has a work of separation of 1.74 J/m² for this one", "PrMg₂ ends, before relaxing and in one cell of its face, in Mg, Pr at 1.1 Å, Mg₂ at 2.2 Å (the cut goes through a plane of Mg₂, and leaves it partly filled, with Mg)", "LaMg ends, before relaxing and in one cell of its face, in Mg, La at 2.0 Å", "the potential has no spin, and was given La in place of Pr"], "other_endings": ["in the same DFT with LaMg ending in La, Mg at 2.0 Å, which ranks 0.01 J/m² behind: contact potential −0.76 eV and work of separation 1.64 J/m², with a bare work function of 2.58 eV for LaMg and La–Pr nearest across (its joined cell's furthest atom, of Mg, moved 2.68 Å; less sure, for a rearranged joined cell and a rearranged bare slab)", "in the same DFT with PrMg₂ ending in Mg₂, Pr at 1.1 Å, Mg₂ at 2.2 Å, which ranks 0.09 J/m² behind: contact potential −0.08 eV and work of separation 1.50 J/m², with a bare work function of 3.54 eV for PrMg₂ and Mg–Mg nearest across (its joined cell's furthest atom, of Mg, moved 1.54 Å; less sure, for a rearranged joined cell and a slab that may have changed form)", "another pair of endings ties with the first, in this ranking or in the potential's alone, so its values could have come first"], "bonding": "shortest distance across 2.98 Å (Mg–Mg, the film's atom first); contacts within 1.17 times their covalent radii and 0.7 Å of both atoms' shortest: Mg–Mg 13.2 per nm² at 2.98–3.27 Å, Mg–Pr 9.3 per nm² at 3.09–3.69 Å, La–Mg 2.6 per nm² at 3.26–3.36 Å, La–Pr 1.3 per nm² at 3.77 Å", "structure": {"cell_A": [[6.144, 6.144, 0.0], [-6.144, 6.144, 0.0], [0.0, 0.0, 38.4]], "symbols": "Mg Pr Mg Mg Pr Mg Mg Pr Mg Mg Pr Mg Mg Pr Mg Mg Pr Mg Mg Pr Mg Mg Pr Mg Mg Pr Mg Mg Pr Mg Mg Pr Mg Mg Pr Mg La Mg La Mg La Mg La Mg La Mg La Mg La Mg La Mg La Mg La Mg La Mg La Mg La Mg La Mg La Mg", "substrate_atoms": 36, "positions_from_the_learned_potential_A": [[1.85, 3.06, 7.3], [-3.05, 6.14, 8.33], [0.01, 4.6, 9.24], [0.01, 1.54, 9.24], [3.04, 3.07, 10.31], [-1.53, 6.14, 11.45], [-4.61, 6.14, 11.45], [-0.0, 3.07, 12.57], [-3.07, 7.68, 13.62], [3.07, 4.61, 13.62], [6.14, 6.15, 14.65], [1.53, 3.06, 15.8], [-1.56, 9.17, 15.82], [-3.06, 6.1, 17.01], [0.03, 4.66, 18.08], [-0.06, 1.53, 17.78], [-3.07, 9.13, 19.07], [-4.77, 6.28, 20.09], [1.85, 9.21, 7.3], [3.1, 6.14, 8.33], [0.01, 10.74, 9.24], [0.01, 7.68, 9.24], [3.04, 9.22, 10.31], [4.61, 6.14, 11.45], [1.54, 6.14, 11.45], [-0.0, 9.22, 12.57], [3.07, 7.68, 13.62], [-3.07, 4.61, 13.62], [0.06, 6.18, 14.82], [1.5, 9.23, 15.79], [-1.55, 3.12, 15.76], [2.94, 6.13, 16.74], [-0.09, 10.82, 17.87], [0.1, 7.68, 18.28], [-3.12, 3.48, 18.8], [4.26, 6.29, 19.75], [-4.38, 5.22, 31.1], [3.0, 8.91, 29.19], [-4.38, 5.22, 27.15], [3.02, 8.7, 24.96], [-4.2, 5.23, 23.19], [2.95, 8.59, 21.75], [-0.69, 3.99, 31.1], [0.54, 1.53, 29.19], [-0.69, 3.99, 27.15], [0.59, 1.58, 25.12], [-0.67, 4.31, 23.32], [-0.16, 2.69, 20.57], [0.54, 7.67, 31.1], [1.77, 5.22, 29.19], [0.54, 7.68, 27.15], [2.01, 5.23, 25.02], [0.21, 7.51, 23.21], [1.56, 5.59, 20.8], [4.22, 6.45, 31.1], [-0.69, 10.13, 29.19], [4.22, 6.45, 27.15], [-0.75, 10.05, 25.12], [4.66, 6.2, 22.96], [-0.14, 9.77, 20.81], [-3.15, 8.9, 31.1], [-1.92, 6.45, 29.19], [-3.15, 8.91, 27.15], [-2.05, 6.59, 25.28], [-3.27, 8.79, 22.72], [-1.67, 6.17, 20.54]], "relaxed_positions_A": [[1.85, 3.06, 7.3], [-3.05, 6.14, 8.33], [0.01, 4.6, 9.24], [0.01, 1.54, 9.24], [3.04, 3.07, 10.31], [-1.53, 6.14, 11.45], [-4.61, 6.14, 11.45], [-0.0, 3.07, 12.57], [-3.07, 7.68, 13.62], [3.07, 4.61, 13.62], [6.12, 6.11, 14.6], [1.53, 3.07, 15.8], [-1.57, 9.16, 15.81], [-3.08, 6.16, 16.9], [-0.02, 4.58, 18.11], [-0.03, 1.48, 17.8], [-3.07, 9.14, 19.12], [-4.61, 6.12, 20.02], [1.85, 9.21, 7.3], [3.1, 6.14, 8.33], [0.01, 10.74, 9.24], [0.01, 7.68, 9.24], [3.04, 9.22, 10.31], [4.61, 6.14, 11.45], [1.54, 6.14, 11.45], [-0.0, 9.22, 12.57], [3.07, 7.68, 13.62], [-3.07, 4.61, 13.62], [-0.04, 6.14, 14.69], [1.5, 9.17, 15.78], [-1.55, 3.09, 15.77], [2.99, 6.07, 16.83], [-0.02, 10.73, 17.84], [-0.01, 7.62, 18.17], [-3.12, 3.05, 18.86], [4.45, 6.12, 19.87], [-4.29, 5.31, 31.27], [3.09, 9.0, 29.36], [-4.29, 5.32, 27.33], [3.1, 8.94, 25.11], [-4.35, 5.49, 23.31], [3.06, 8.94, 21.94], [-0.6, 4.08, 31.27], [0.63, 1.63, 29.36], [-0.6, 4.09, 27.33], [0.62, 1.73, 25.27], [-0.42, 4.44, 23.36], [-0.07, 2.55, 20.72], [0.63, 7.77, 31.27], [1.86, 5.31, 29.36], [0.63, 7.77, 27.33], [2.05, 5.28, 25.31], [0.37, 7.51, 23.34], [1.58, 5.84, 20.62], [4.32, 6.54, 31.27], [-0.6, 10.23, 29.36], [4.31, 6.54, 27.33], [-0.65, 10.12, 25.28], [4.51, 6.28, 23.12], [-0.05, 9.69, 20.85], [-3.06, 9.0, 31.27], [-1.83, 6.54, 29.36], [-3.06, 9.0, 27.33], [-1.98, 6.64, 25.37], [-3.19, 8.99, 22.88], [-1.64, 6.15, 20.6]], "largest_force_eV_per_A": 0.053}, "notes_on_the_results": {"warnings": ["The joined cell has rearranged, moving an atom of Mg in PrMg₂ by 2.9 Å and an atom of Mg in LaMg by 1.3 Å, and another search could end elsewhere.", "Alone, the slab of PrMg₂ has rearranged, moving an atom of Mg by 2.9 Å, much as in the joined cell. Its bare levels are that slab's, and the work is measured against it."]}, "run_times": ["structure search with the learned potential PET-MAD and D3 (66 atoms): 129 s on 16 vCPUs (AMD EPYC).", "r²SCAN+rVV10 relaxation of a slab in our DFT code, 6 runs (30 to 66 atoms): 28 to 246 s each on 16 vCPUs (AMD EPYC, Intel Xeon).", "r²SCAN+rVV10 single point of a slab in our DFT code, 4 runs (36 to 66 atoms): 33 to 207 s each on 16 vCPUs (AMD EPYC, Intel Xeon).", "r²SCAN+rVV10 single point of a slab in our DFT code, 3 runs (30 to 66 atoms): 96 to 635 s each on 16 vCPUs (Intel Xeon).", "r²SCAN+rVV10 relaxation of a slab in our DFT code (66 atoms): 492 s on 16 vCPUs (Intel Xeon)."]}